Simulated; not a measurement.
{"material": "C2/m TiO(001) on R-3c InF₃(01-12)", "family": "metals on semiconductors and insulators", "design": {"substrate": "InF3", "film": "TiO", "fit": 1}, "method": "One abrupt interface between two stoichiometric slabs in vacuum, at 0 K, with the film strained to the substrate. Indices are on the axes of each space group's standard setting. Each crystal was relaxed beforehand in r²SCAN+rVV10 in VASP. The learned potential PET-MAD ranked its faces and endings, and with D3 chose the arrangement, and but for magnetic metals and some other magnets set the film's thinning and inner displacements and each slab's far face, which DFT holds as they are. r²SCAN+rVV10 in our DFT code (PAW, 480 eV, dipole correction) relaxed up to 6 Å on each side of the interface, and the same atoms of each slab alone, for up to three pairs of endings. The values are those of the pair with the highest work of separation less the cost of its two cuts, which is the potential's less what the bare slabs gain in DFT. Band edges are those of the unstrained bulk crystals in HSE06, plus any spin–orbit shift from r²SCAN in VASP, lined up by the atoms' potentials in each slab's middle, and followed to the interface along any field there.", "check_against_measurements": {"summary": "The barriers were compared with published measurements on 249 pairs, whatever face was measured and with a pair's two barriers related by its measured gap, and were 0.45 eV off for electrons and 0.53 for holes (root mean square), with the largest misses on wide gaps. Their differences between two substrates under one metal beat predicting none, though for electrons only narrowly without the gaps of over 5 eV, but those between two metals on one substrate didn't: they were 0.44 eV off against 0.38, though 70% of those measured at 0.2 eV or more had the right sign. The works were compared with those of 62 pairs, mostly from liquid drops on ceramics or glass and then raised by 28% (the median by which the solid metals' calculated surface energies exceed their liquids' measured surface tensions), and were 0.76 J/m² too high on average, most of all on nitrides, SiC and diamond, and their differences were worse than predicting none (1.04 against 0.54 J/m²). The dipole is unchecked. Where two metals' barriers were calculated to differ by 0.65 eV or more, the measured difference was typically a third of that, so a ranking of metals is the calculation's, and may not hold in real contacts. The 25 electron barriers that were calculated at 0.6 eV or less, with 1.5 eV or more for holes, were 0.5 eV too low on average. About a fifth of the library was added after this comparison: most of its magnets, ordered alloys and semimetals, every crystal of over 24 atoms, and those with Pr, Nd or a noble gas. Eleven electron barriers with those metals, seven of them Cr's, were then 0.77 eV off, or 0.43 without Cr on BN, which was 2.2 eV too low. Three more were stopped unfinished.", "properties": {"electron barrier": {"bar": "missed, with an error in a change of substrate of 0.63 eV, against a bar of 0.40 and 1.31 for predicting no change", "least_change_taken_as_resolved": "0.65 eV"}, "hole barrier": {"bar": "missed, with an error in a change of substrate of 0.80 eV, against a bar of 0.40 and 1.71 for predicting no change", "least_change_taken_as_resolved": "0.8 eV"}}, "failed": {"a barrier's change between two metals on one substrate": "an error of 0.44 eV, against a bar of 0.40 and 0.38 for predicting no change", "work of separation": "an error in a change of 1.04 J/m², against a bar of 0.45 and 0.54 for predicting no change"}}, "known_limit": "Against measurements of liquid metals on crystals with a gap, this method's works of separation did worse than predicting no change. They are those of ideal, clean faces, and can be many times the measured ones, above all on diamond, SiC and nitrides. Our DFT code often warns that a k-mesh, which is shifted off Γ, lacks the crystal's symmetry. For 107 bulk crystals with that warning, the HSE06 gaps were within 0.1 eV of VASP's. Its effect on the slabs is untested.", "warnings": ["Nothing tests how far the two crystals would react in time, or whether this interface could be grown. Other faces, endings or oxygen contents can give very different values."], "caution": "Some of these results are doubtful; see the notes after them.", "substrate": {"formula": "InF3", "space_group": "R-3c", "lattice_lengths_A": [5.083, 5.083, 14.821], "face": "(01-12)", "cells_in_the_ending": 1, "outer_planes_before_relaxing": "F, F₂ at 1.3 Å, In₂ at 1.9 Å, F₂ at 2.5 Å (the cut goes through a plane of F₂, and leaves it partly filled, with F)", "on_the_relaxed_bare_face": "each element's outermost atom lies at a depth of 0.0 Å for F and 1.3 Å for In", "hse06_gap_eV": 6.44, "r2scan_rvv10_gap_without_spin_orbit_coupling_eV": 5.04, "spin_orbit_coupling_included": true, "bare_ionisation_energy_eV": 10.68, "bare_electron_affinity_eV": 4.24}, "film": {"formula": "TiO", "space_group": "C2/m", "lattice_lengths_A": [9.291, 4.128, 5.825], "face": "(001)", "cells_in_the_ending": 1, "outer_planes_before_relaxing": "TiO, TiO at 0.9 Å, Ti at 1.8 Å, TiO at 2.7 Å", "on_the_relaxed_bare_face": "each element's outermost atom lies at a depth of 0.0 Å for O and 0.2 Å for Ti", "note": "The lattice lengths are the unstrained crystal's, and the bare levels the strained film's.", "bare_work_function_eV": 2.9}, "fit": "3 cells of TiO(001) on 2 of InF₃(01-12), with [1-10] along [2-1-10], in 58.4 Å² and 170 atoms; the film is strained by +1.6% and −0.1% in the plane and −0.7% along its normal", "values": {"electron_barrier_eV": -0.16, "hole_barrier_eV": 6.6, "work_of_separation_J_per_m2": 3.12, "shortest_distance_across_A": 1.93, "interface_dipole_eV": -1.18}, "standard_errors": {"electron_barrier_eV": 0.2, "hole_barrier_eV": 0.2, "interface_dipole_eV": 0.2}, "definitions": {"electron_barrier_eV": "The substrate's conduction edge less the Fermi level.", "hole_barrier_eV": "The Fermi level less the substrate's valence edge.", "work_of_separation_J_per_m2": "The energy to part the interface into two relaxed slabs, with the film still strained.", "shortest_distance_across_A": "The shortest distance between an atom of the substrate and one of the film.", "interface_dipole_eV": "How far joining raises the film's levels against the substrate's, from where a common vacuum level puts them.", "standard_errors": "Rough allowances for tied endings, a field in a slab, charge in r²SCAN's bands or a semimetal's gap on the k-mesh. They aren't statistical, and leave out the method's own error."}, "search": ["the learned potential PET-MAD, with D3's dispersion, relaxed 64 placings of 2 pairs of endings, and has a work of separation of 3.43 J/m² for this one", "InF₃ ends, before relaxing and in one cell of its face, in F, F₂ at 1.3 Å, In₂ at 1.9 Å, F₂ at 2.5 Å (the cut goes through a plane of F₂, and leaves it partly filled, with F)", "TiO ends, before relaxing and in one cell of its face, in TiO, TiO at 0.9 Å, Ti at 1.8 Å, TiO at 2.7 Å"], "other_endings": [], "bonding": "shortest distance across 1.93 Å (Ti–F, the film's atom first); contacts within 1.17 times their covalent radii and 0.7 Å of both atoms' shortest: Ti–F 17.1 per nm² at 1.93–2.15 Å", "structure": {"cell_A": [[5.083, 0.0, 0.0], [0.0, 11.492, 0.0], [0.0, 0.0, 50.4]], "symbols": "F F F In In F F F F F F In In F F F F F F In In F F F F F F In In F F F F F F In In F F F F F F In In F F F F F F In In F F F F F F In In F F F F F F In In F F F F F F In In F F F O O Ti Ti O Ti O Ti Ti O O O Ti Ti O Ti O Ti Ti O O O Ti Ti O Ti O Ti Ti O O O Ti Ti O Ti O Ti Ti O O O Ti Ti O Ti O Ti Ti O O O Ti Ti O Ti O Ti Ti O O O Ti Ti O Ti O Ti Ti O O O Ti Ti O Ti O Ti Ti O O O Ti Ti O Ti O Ti Ti O", "substrate_atoms": 80, "positions_from_the_learned_potential_A": [[1.65, 5.46, 7.47], [4.27, 0.68, 8.73], [3.55, 3.51, 8.64], [2.54, 5.3, 9.19], [5.05, 2.41, 9.44], [0.92, 4.13, 9.92], [1.71, 1.41, 9.85], [4.19, 2.15, 11.29], [3.25, 5.04, 11.16], [1.65, 2.97, 12.52], [0.87, 0.09, 12.52], [0.0, 1.88, 13.13], [2.54, 4.75, 13.13], [3.41, 0.8, 13.72], [4.21, 3.67, 13.72], [1.74, 4.44, 15.02], [0.81, 1.56, 15.02], [4.21, 5.2, 16.31], [3.41, 2.33, 16.31], [2.54, 4.12, 16.91], [0.0, 1.25, 16.91], [0.87, 3.04, 17.51], [1.67, 0.17, 17.51], [4.28, 0.94, 18.8], [3.35, 3.81, 18.8], [1.67, 1.71, 20.09], [0.87, 4.58, 20.09], [5.07, 0.62, 20.62], [2.54, 3.48, 20.63], [3.42, 5.22, 21.38], [4.18, 2.38, 21.35], [1.81, 3.1, 22.65], [0.92, 0.38, 22.48], [3.69, 0.7, 23.74], [3.68, 11.1, 26.01], [1.82, 1.5, 23.97], [4.43, 10.18, 24.21], [1.05, 11.43, 25.02], [1.48, 2.72, 25.59], [4.13, 1.98, 26.67], [1.65, 11.21, 7.47], [4.27, 6.42, 8.73], [3.55, 9.26, 8.64], [2.54, 11.05, 9.19], [5.05, 8.15, 9.44], [0.92, 9.88, 9.92], [1.71, 7.16, 9.85], [4.19, 7.89, 11.29], [3.25, 10.79, 11.16], [1.65, 8.71, 12.52], [0.87, 5.84, 12.52], [0.0, 7.62, 13.13], [2.54, 10.49, 13.13], [3.41, 6.54, 13.72], [4.21, 9.41, 13.72], [1.74, 10.18, 15.02], [0.81, 7.31, 15.02], [4.21, 10.95, 16.31], [3.41, 8.08, 16.31], [2.54, 9.87, 16.91], [0.0, 7.0, 16.91], [0.87, 8.79, 17.51], [1.67, 5.92, 17.51], [4.28, 6.68, 18.8], [3.35, 9.56, 18.8], [1.67, 7.45, 20.09], [0.87, 10.32, 20.09], [5.06, 6.38, 20.65], [2.55, 9.24, 20.63], [3.5, 10.97, 21.37], [4.25, 8.2, 21.25], [2.07, 9.09, 22.65], [0.42, 6.36, 22.72], [2.54, 9.12, 25.33], [2.61, 6.67, 24.18], [1.0, 7.93, 24.15], [3.84, 4.79, 24.19], [5.05, 6.73, 25.74], [0.67, 9.44, 26.76], [2.56, 5.58, 26.68], [0.4, 0.02, 42.93], [2.98, 1.2, 42.1], [3.96, 10.83, 42.18], [1.26, 0.42, 41.38], [2.26, 10.07, 41.24], [3.93, 1.62, 40.33], [2.25, 0.86, 39.46], [3.23, 10.5, 39.4], [0.56, 0.1, 38.54], [4.88, 2.05, 38.51], [3.97, 10.85, 37.6], [1.41, 0.49, 36.68], [2.33, 10.08, 36.62], [4.73, 11.25, 35.8], [4.02, 1.69, 35.71], [2.33, 0.91, 34.84], [0.65, 0.14, 33.97], [1.63, 9.73, 33.88], [4.03, 10.9, 33.07], [3.25, 1.33, 33.0], [2.37, 10.14, 32.1], [4.86, 11.27, 31.19], [4.1, 1.72, 31.13], [3.11, 10.48, 30.28], [2.38, 0.94, 30.22], [0.68, 0.21, 29.31], [4.02, 10.86, 28.47], [3.36, 1.36, 28.4], [2.48, 10.09, 27.12], [1.64, 0.56, 27.61], [3.79, 3.85, 42.93], [1.29, 5.03, 42.1], [2.27, 3.17, 42.18], [4.65, 4.25, 41.38], [0.56, 2.4, 41.24], [2.24, 5.45, 40.33], [0.55, 4.69, 39.46], [1.54, 2.84, 39.4], [3.94, 3.93, 38.54], [3.18, 5.89, 38.51], [2.28, 3.18, 37.6], [4.8, 4.32, 36.68], [0.63, 2.41, 36.62], [3.03, 3.59, 35.8], [2.32, 5.52, 35.71], [0.64, 4.74, 34.84], [4.03, 3.97, 33.97], [5.02, 2.07, 33.88], [2.34, 3.24, 33.07], [1.56, 5.16, 33.0], [0.68, 2.46, 32.09], [3.18, 3.6, 31.18], [2.42, 5.54, 31.14], [1.44, 2.81, 30.27], [0.71, 4.77, 30.23], [4.1, 4.02, 29.33], [2.41, 3.25, 28.41], [1.69, 5.23, 28.43], [0.72, 2.49, 27.53], [5.06, 4.46, 27.58], [2.09, 7.68, 42.93], [4.68, 8.86, 42.1], [0.58, 7.0, 42.18], [2.95, 8.08, 41.38], [3.95, 6.23, 41.24], [0.54, 9.29, 40.33], [3.94, 8.53, 39.46], [4.93, 6.67, 39.4], [2.25, 7.76, 38.54], [1.49, 9.72, 38.51], [0.58, 7.02, 37.6], [3.1, 8.15, 36.68], [4.02, 6.24, 36.62], [1.34, 7.42, 35.8], [0.63, 9.35, 35.71], [4.03, 8.57, 34.84], [2.34, 7.8, 33.97], [3.32, 5.9, 33.88], [0.64, 7.07, 33.07], [4.95, 8.99, 33.0], [4.08, 6.29, 32.1], [1.49, 7.43, 31.21], [0.72, 9.39, 31.13], [4.84, 6.65, 30.28], [4.05, 8.61, 30.29], [2.39, 7.84, 29.37], [0.74, 7.1, 28.42], [5.03, 9.04, 28.53], [4.16, 6.35, 27.54], [3.33, 8.3, 27.64]], "relaxed_positions_A": [[1.65, 5.46, 7.47], [4.27, 0.68, 8.73], [3.55, 3.51, 8.64], [2.54, 5.3, 9.19], [5.05, 2.41, 9.44], [0.92, 4.13, 9.92], [1.71, 1.41, 9.85], [4.19, 2.15, 11.29], [3.25, 5.04, 11.16], [1.65, 2.97, 12.52], [0.87, 0.09, 12.52], [0.0, 1.88, 13.13], [2.54, 4.75, 13.13], [3.41, 0.8, 13.72], [4.21, 3.67, 13.72], [1.74, 4.44, 15.02], [0.81, 1.56, 15.02], [4.21, 5.2, 16.31], [3.41, 2.33, 16.31], [2.54, 4.12, 16.91], [0.0, 1.25, 16.91], [0.87, 3.04, 17.51], [1.67, 0.17, 17.51], [4.28, 0.94, 18.8], [3.35, 3.81, 18.8], [1.67, 1.71, 20.09], [0.87, 4.58, 20.09], [5.08, 0.62, 20.66], [2.54, 3.48, 20.68], [3.41, 5.26, 21.36], [4.21, 2.4, 21.34], [1.82, 3.11, 22.66], [0.97, 0.39, 22.48], [3.7, 0.61, 23.73], [3.78, 11.1, 26.11], [1.88, 1.51, 24.0], [4.47, 10.17, 24.35], [1.09, 11.44, 25.03], [1.49, 2.75, 25.59], [4.12, 2.02, 26.65], [1.65, 11.21, 7.47], [4.27, 6.42, 8.73], [3.55, 9.26, 8.64], [2.54, 11.05, 9.19], [5.05, 8.15, 9.44], [0.92, 9.88, 9.92], [1.71, 7.16, 9.85], [4.19, 7.89, 11.29], [3.25, 10.79, 11.16], [1.65, 8.71, 12.52], [0.87, 5.84, 12.52], [0.0, 7.62, 13.13], [2.54, 10.49, 13.13], [3.41, 6.54, 13.72], [4.21, 9.41, 13.72], [1.74, 10.18, 15.02], [0.81, 7.31, 15.02], [4.21, 10.95, 16.31], [3.41, 8.08, 16.31], [2.54, 9.87, 16.91], [0.0, 7.0, 16.91], [0.87, 8.79, 17.51], [1.67, 5.92, 17.51], [4.28, 6.68, 18.8], [3.35, 9.56, 18.8], [1.67, 7.45, 20.09], [0.87, 10.32, 20.09], [5.07, 6.38, 20.69], [2.54, 9.24, 20.66], [3.47, 11.0, 21.32], [4.27, 8.22, 21.21], [2.04, 9.03, 22.62], [0.41, 6.39, 22.76], [2.58, 9.18, 25.29], [2.65, 6.7, 24.15], [1.03, 7.95, 24.21], [3.9, 4.86, 24.3], [5.07, 6.66, 25.68], [0.72, 9.39, 26.78], [2.57, 5.58, 26.67], [0.3, -0.03, 42.95], [2.88, 1.14, 42.12], [3.86, 10.78, 42.2], [1.16, 0.37, 41.4], [2.16, 10.01, 41.26], [3.83, 1.57, 40.35], [2.15, 0.81, 39.48], [3.13, 10.45, 39.42], [0.46, 0.05, 38.56], [4.78, 2.0, 38.53], [3.87, 10.79, 37.62], [1.31, 0.44, 36.7], [2.23, 10.02, 36.64], [4.63, 11.2, 35.82], [3.92, 1.64, 35.73], [2.23, 0.86, 34.86], [0.55, 0.09, 33.99], [1.53, 9.68, 33.9], [3.93, 10.85, 33.09], [3.15, 1.28, 33.02], [2.29, 10.1, 32.12], [4.77, 11.21, 31.2], [4.04, 1.68, 31.14], [3.0, 10.43, 30.3], [2.37, 0.94, 30.19], [0.66, 0.19, 29.3], [3.99, 10.84, 28.55], [3.4, 1.39, 28.39], [2.52, 10.12, 27.23], [1.64, 0.59, 27.6], [3.69, 3.8, 42.95], [1.19, 4.97, 42.12], [2.17, 3.12, 42.2], [4.55, 4.2, 41.4], [0.46, 2.35, 41.26], [2.14, 5.4, 40.35], [0.45, 4.64, 39.48], [1.44, 2.79, 39.42], [3.84, 3.88, 38.56], [3.08, 5.83, 38.53], [2.18, 3.13, 37.62], [4.7, 4.27, 36.7], [0.53, 2.36, 36.64], [2.93, 3.54, 35.82], [2.22, 5.47, 35.73], [0.54, 4.69, 34.86], [3.93, 3.92, 33.99], [4.92, 2.02, 33.9], [2.24, 3.18, 33.09], [1.46, 5.11, 33.02], [0.6, 2.41, 32.11], [3.1, 3.55, 31.2], [2.37, 5.51, 31.16], [1.34, 2.76, 30.3], [0.7, 4.76, 30.22], [4.08, 4.01, 29.35], [2.37, 3.22, 28.48], [1.71, 5.23, 28.44], [0.73, 2.51, 27.52], [5.06, 4.46, 27.59], [1.99, 7.63, 42.95], [4.58, 8.81, 42.12], [0.48, 6.95, 42.2], [2.85, 8.03, 41.4], [3.85, 6.18, 41.26], [0.44, 9.23, 40.35], [3.84, 8.47, 39.48], [4.83, 6.62, 39.42], [2.15, 7.71, 38.56], [1.39, 9.66, 38.53], [0.48, 6.96, 37.62], [3.0, 8.1, 36.7], [3.92, 6.19, 36.64], [1.24, 7.37, 35.82], [0.53, 9.3, 35.73], [3.93, 8.52, 34.86], [2.24, 7.75, 33.99], [3.22, 5.85, 33.9], [0.54, 7.02, 33.09], [4.85, 8.94, 33.02], [4.0, 6.25, 32.12], [1.4, 7.39, 31.22], [0.65, 9.36, 31.19], [4.75, 6.59, 30.31], [4.06, 8.6, 30.27], [2.39, 7.81, 29.4], [0.71, 7.08, 28.49], [5.07, 9.05, 28.53], [4.18, 6.35, 27.56], [3.35, 8.28, 27.65]], "largest_force_eV_per_A": 0.06}, "notes_on_the_results": {"warnings": ["InF₃'s bare levels, and so the dipole, are those of its partly filled plane, and may be far from a real surface's. So may the line-up, where the crystals hardly bond.", "The Fermi level has reached r²SCAN's own conduction band, whose carriers hold it back, so the barriers are less sure. The edges are read just behind the relaxed atoms.", "A negative barrier's size isn't reliable, since the edges were corrected after the charge had settled, and the k-mesh misses the band's extremum. It means that there is little or no barrier, and that the other is about the gap.", "The joined cell has rearranged, moving an atom of F in InF₃ by 3.4 Å, and another search could end elsewhere.", "The crystals have begun to react or mix, and the values include that. These atoms have lost at least half of their shortest bonds to their own crystal, and are bonded to the other: 5 F of InF₃ (from In to Ti).", "Alone, the slab of InF₃ has rearranged, moving an atom of F by 1.9 Å. Its bare levels are that slab's, and the work is measured against it.", "The calculated cell of InF₃ differs in shape from its measured one by over 5%, so the fit and the strains may not be the real crystal's."]}, "run_times": ["structure search with the learned potential PET-MAD and D3 (170 atoms): 762 s on 16 vCPUs (AMD EPYC).", "r²SCAN+rVV10 potentials and edges of a bulk crystal in our DFT code (8 atoms): 10 s on 16 vCPUs (AMD EPYC).", "HSE06 band edges of a bulk crystal in our DFT code (8 atoms): 8 s on 16 vCPUs (Intel Xeon).", "r²SCAN+rVV10 relaxation of a slab in our DFT code, 3 runs (80 to 170 atoms): 50 to 426 s each on 16 vCPUs (AMD EPYC).", "r²SCAN+rVV10 single point of a slab in our DFT code (170 atoms): 257 s on 60 vCPUs (AMD EPYC).", "r²SCAN+rVV10 single point of a slab in our DFT code, 2 runs (80 to 90 atoms): 70 to 87 s each on 16 vCPUs (AMD EPYC)."]}